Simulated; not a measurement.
{"formula": "MgGeF6", "space_group": "R-3", "property": "Seebeck coefficient against doping and temperature", "of": {"carriers": "holes"}, "method": {"name": "Boltzmann equation at a constant relaxation time, on r²SCAN's bands with spin–orbit coupling", "program": "The DFT code and BoltzTraP2 26.3.1", "known_error": "In our only tests with gaps over 1 eV in r²SCAN, on three oxides and TiCoSb, whose gaps reach 2.2 eV, it fell short of all 14 measured coefficients, typically by a third."}, "notes": ["BoltzTraP2 interpolated the bands from 104 k-points that symmetry leaves distinct, and misses further points near the edges by about 1 meV.", "Each mass is that of one parabolic band with as many holes and the same conductivity or Seebeck coefficient.", "The values without an axis are for grains of all orientations side by side.", "While one sign of carrier conducts, the coefficient depends on how the relaxation time changes with energy, and not on its length. The second set of values has scattering in proportion to the density of states, which in doped crystals missed measurements by more, nearly always falling short, and sometimes had the wrong sign.", "Doping only moves the Fermi level in the static crystal's bands, which is crude at 10²¹ per cm³. Phonon drag and polarons are left out, and whether the crystal can be so doped or so heated isn't calculated.", "The remaining notes are on the crystal's structure and ground state.", "The gap of a halide in r²SCAN is typically 25 to 35% too narrow, by our tests."], "caution": "Some of these results are doubtful; see the notes after them.", "structure": {"cell": {"a": 5.01, "c": 13.119}, "sites": [["Mg", "3a", 0, 0, 0], ["Ge", "3b", 0, 0, 0.5], ["F", "18f", 0.0183, 0.4027, 0.2458]], "relaxed_in": "r²SCAN", "starting_structure": "a calculated one, made by putting other elements into a structure from the Materials Project or the Crystallography Open Database and relaxing it with the learned potential PET-OMat"}, "values": {"net_doping_per_cm3": [1e+18, 1e+19, 1e+20, 1e+21], "seebeck_coefficient_microvolt_per_K": {"300 K": [868, 670, 472, 276], "600 K": [919, 721, 522, 324], "900 K": [944, 746, 548, 349]}, "seebeck_coefficient_with_scattering_by_density_of_states_microvolt_per_K": {"300 K": [808, 610, 412, 221], "600 K": [900, 702, 504, 308], "900 K": [941, 744, 545, 348]}, "seebeck_coefficient_by_axis_microvolt_per_K": {"a": {"300 K": [887, 688, 490, 293], "600 K": [929, 731, 532, 333], "900 K": [951, 753, 555, 356]}, "c": {"300 K": [847, 649, 451, 255], "600 K": [904, 705, 507, 309], "900 K": [932, 734, 536, 337]}}, "conductivity_over_relaxation_time_1e18_per_ohm_m_s": {"300 K": [0.0021, 0.021, 0.21, 2.1], "600 K": [0.0016, 0.016, 0.16, 1.5], "900 K": [0.0012, 0.012, 0.12, 1.2]}, "conductivity_over_relaxation_time_by_axis_1e18_per_ohm_m_s": {"a": {"300 K": [0.0017, 0.017, 0.17, 1.7], "600 K": [0.0014, 0.014, 0.14, 1.4], "900 K": [0.0012, 0.012, 0.12, 1.1]}, "c": {"300 K": [0.0029, 0.029, 0.29, 2.8], "600 K": [0.0019, 0.019, 0.18, 1.8], "900 K": [0.0014, 0.014, 0.14, 1.3]}}, "fermi_level_below_the_valence_band_top_eV": {"300 K": [-0.2, -0.14, -0.08, -0.01], "600 K": [-0.45, -0.33, -0.21, -0.09], "900 K": [-0.72, -0.54, -0.36, -0.18]}, "conductivity_mass_in_electron_masses": {"300 K": [13, 13, 13, 14], "600 K": [18, 18, 18, 18], "900 K": [23, 23, 23, 23]}, "seebeck_mass_in_electron_masses": {"300 K": [18, 18, 18, 18], "600 K": [13, 13, 13, 13], "900 K": [11, 11, 11, 11]}, "highest_power_factor_over_relaxation_time_1e10_W_per_m_K2_s": {"300 K": 16, "600 K": 16, "900 K": 15}, "doping_at_that_power_factor_per_cm3": {"300 K": 1e+21, "600 K": 1e+21, "900 K": 1e+21}, "seebeck_coefficient_at_that_power_factor_microvolt_per_K": {"300 K": 276, "600 K": 324, "900 K": 349}, "gap_of_these_bands_eV": 7.19}, "ground_state": {"method": "r²SCAN", "program": "dft", "energy_above_hull_meV_per_atom": 0, "magnetic_order": "none"}, "notes_on_the_results": {"notes": ["The holes are so heavy that they may hop rather than move in bands, which the calculation assumes.", "The bands have a gap of 7.19 eV, against a gap of 7.20 eV without spin–orbit coupling.", "Within 0.3 eV of their top, the valence bands have maxima at Γ (one valley), at Γ (one valley, 0.02 eV lower) and at a point near k = (0.39, 0.19, 0.39) (2 valleys, 0.22 eV lower). Here k is in the reciprocal axes of the conventional cell. Valleys with a barrier of under 15 meV between them count as one.", "The highest power factor is sought among the dopings of 10¹⁷ to 10²¹ per cm³ that give the coefficient the carriers' own sign, and leave the Fermi level within 0.5 eV of the gap. At 300, 600 and 900 K it is still rising at one of those limits."]}, "run_times": {"this_property": ["r²SCAN+SOC single point with band energies, 2 runs (8 atoms, 98 k-points): 6 s (bands at 74 k-points) and 10 s (bands at 55 k-points) on 16 vCPUs (Intel Xeon).", "r²SCAN+SOC single point with band energies (8 atoms, 98 k-points, bands at 3 k-points): 9 s on 4 vCPUs (Intel Xeon).", "BoltzTraP2, band interpolation and Boltzmann transport (8 atoms, 10 bands, 104 irreducible k-points): 10 s on 4 vCPUs (AMD EPYC).", "BoltzTraP2, band interpolation and search for valleys (8 atoms, 10 bands, 104 irreducible k-points): 5 s on 4 vCPUs (AMD EPYC).", "Together these used 5.9 vCPU-minutes."]}}